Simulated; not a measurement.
{"formula": "Ba2PdRuO6", "space_group": "I4/m", "property": "magnetic ground state among collinear orders", "method": {"name": "r²SCAN", "program": "dft", "known_error": "On oxides and halides that come out as metals without a U in our tests, it told rightly whether a magnet has a net moment or is an antiferromagnet in 25 of 44, and gave moments to 32 of 38 that have no magnetic order. Its competing phases and elements may have used any of our builds. Put on one zero, their energies agreed within 0.13 meV per atom in nine of ten, but about one magnetic run in fifty ended in another state."}, "notes": ["The moments are spins alone, and a site's is that within a sphere whose radius is about 0.4 of its atom's shortest bond. That holds only a third to three quarters of a 4d or 5d ion's spin.", "A label such as O1 counts that element's sites, in the structure's order.", "Without a U, r²SCAN can turn an insulating oxide or halide with moments into a metal.", "r²SCAN can give a metal moments that are too large, or that the real one lacks, and can choose the wrong order."], "caution": "Some of these results are doubtful; see the notes after them.", "values": {"magnetic_order": "antiferromagnetic", "kind_of_order_is_decided_in_this_method": true, "net_moment_μB_per_formula_unit": 0.0, "site_moments_μB": {"Ru": [1.07, -1.07], "O1": [0.12, -0.12], "O2": [0.04, -0.04]}, "list_of_orders": [{"order": "the ground state's order (spins opposed in all of the Ru–Ru pairs at 5.45 Å and half at 6.08 Å)", "energy_meV_per_magnetic_atom": -22}, {"order": "spins opposed in none of the Ru–Ru pairs at 5.45 Å and all at 6.08 Å", "energy_meV_per_magnetic_atom": -1.1}, {"order": "parallel spins", "energy_meV_per_magnetic_atom": 0}, {"order": "no moments", "energy_meV_per_magnetic_atom": 338}]}, "structure": {"cell": {"a": 5.444, "c": 9.431}, "sites": [["Ba", "4d", 0, 0.5, 0.25], ["Pd", "2a", 0, 0, 0], ["Ru", "2b", 0, 0, 0.5], ["O", "4e", 0, 0, 0.2963], ["O", "8h", 0.1997, 0.3091, 0]], "relaxed_in": "r²SCAN", "starting_structure": "a calculated one from the Alexandria database"}, "ground_state": {"method": "r²SCAN", "program": "dft", "energy_above_hull_meV_per_atom": 66}, "notes_on_the_results": {"notes": ["By their coarse meshes of k-points, the list's energies can be several meV off.", "Spins are opposed in all of the Ru–Ru pairs at 5.44 Å and in half at 6.09 Å. The spins form alternating (110) layers, 3.8 Å apart.", "This is the lowest state found from 11 collinear starts. The list's distances and energies, per Ru, are from rougher runs with fewer k-points, on the structure relaxed from parallel spins. With the two compared states relaxed and with the full k-points, this state lies 22 meV per Ru below parallel spins.", "The ground state leaves out spin–orbit coupling, which is strong on Ru, and can change or remove the moments, and with them the order and any gap."]}}